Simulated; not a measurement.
{"formula": "Ba3Ce2UAs6", "space_group": "C2/m", "property": "band gap", "method": {"name": "HSE06, without phonons or spin–orbit coupling", "program": "dft", "known_error": "In our tests HSE06 closed several narrow gaps, of up to 0.3 eV, and an optical one of 0.75 eV. A zero can also be false where the real crystal has a lower symmetry."}, "notes": ["The remaining notes are on the crystal's structure and ground state.", "r²SCAN leaves the 4f electron of trivalent Ce at the Fermi level, which can make an insulator a metal. A partly filled 4f shell has several states in r²SCAN, and a calculation can end in one that is up to 0.1 eV per atom above the lowest.", "A partly filled 5f shell has several states in r²SCAN, and a calculation can end in one that is up to 0.1 eV per atom above the lowest, with another gap and another ranking of the magnetic orders. In our tests, r²SCAN's volumes for metals with moments on uranium ran from 4% too small to 7% too large.", "r²SCAN+rVV10 can give a metal moments that are too large, or that the real one lacks, and can choose the wrong order."], "caution": "Some of these results are doubtful; see the notes after them.", "structure": {"cell": {"a": 7.567, "b": 13.104, "c": 7.837, "beta": 108.77}, "sites": [["Ba", "2a", 0, 0, 0], ["Ba", "4g", 0, 0.3307, 0], ["Ce", "4h", 0, 0.1662, 0.5], ["U", "2d", 0, 0.5, 0.5], ["As", "4i", 0.2492, 0, 0.7074], ["As", "8j", 0.2288, 0.3397, 0.706]], "relaxed_in": "r²SCAN+rVV10", "starting_structure": "a calculated one from the Alexandria database"}, "values": {"band_gap_eV": 0.0}, "ground_state": {"method": "r²SCAN+rVV10", "program": "dft", "energy_above_hull_meV_per_atom": 1, "band_gap_eV": 0.0, "band_gap_with_spin_orbit_eV": 0.0, "magnetic_order": "antiferromagnetic"}, "notes_on_the_results": {"notes": ["The bands touch, cross or nearly do, so any gap is under 0.05 eV.", "The band edges aren't followed once the gap has closed, so how far the bands overlap or have crossed is unknown.", "HSE06's state is the lower of two that were found with the d or f orbitals filled differently, by 16 meV per atom.", "The remaining notes are on the crystal's structure and ground state.", "The ground state's moments on uranium are the spins alone, without the orbital moments that spin–orbit coupling brings. The real moments on uranium, and their order, may be quite different, and in many such metals they vanish.", "The ground state's Fermi level lies less than 0.1 eV above a gap of about 0.4 eV, with 2 electrons between them for every 24 atoms, and less than 0.1 eV below a gap of about 0.4 eV, with 2 holes between them for every 24 atoms. DFT can miss strong correlation in the 5f bands of uranium, so the real states at the Fermi level may be quite different."]}, "run_times": {"this_property": ["HSE06 single point with band energies, 2 runs (24 atoms, 12 k-points, bands at 6 k-points, spin-polarised): 23 to 40 min each on 32 vCPUs (Intel Xeon).", "PBEsol+U single point, 3 runs (24 atoms, 4 k-points, spin-polarised): 86 s to 6.3 min each on 4 vCPUs (Intel Xeon), summing to 10 min.", "PBEsol+U search for the lowest filling of the orbitals (24 atoms, 4 k-points, spin-polarised, light settings): 9.5 min on 4 vCPUs (Intel Xeon).", "Together these used 35 vCPU-hours."]}}